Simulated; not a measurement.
{"formula": "Ba2As2O7", "space_group": "P-1", "property": "refractive index and optical absorption", "method": {"name": "r²SCAN by independent particles, moved to HSE06's gap, without excitons, local fields, phonons or spin–orbit coupling", "program": "dft", "known_error": "In our tests on 54 crystals with direct gaps over 1.2 eV, it missed the refractive index measured below the gap by 3% on average, while Abbe numbers were about a quarter too high, and absorption near the edge was often only half the measured."}, "notes": ["The remaining notes are on the crystal's structure and ground state.", "The gap in r²SCAN is typically 20 to 30% too narrow, by our tests."], "structure": {"cell": {"a": 7.419, "b": 7.428, "c": 13.404, "alpha": 86.84, "beta": 82.93, "gamma": 89.55}, "sites": [["Ba", "2i", 0.1249, 0.1494, 0.3615], ["Ba", "2i", 0.2667, 0.2637, 0.6524], ["Ba", "2i", 0.2848, 0.8294, 0.8606], ["Ba", "2i", 0.3334, 0.5864, 0.1565], ["As", "2i", 0.1936, 0.3408, 0.9135], ["As", "2i", 0.2014, 0.0743, 0.1075], ["As", "2i", 0.2012, 0.6826, 0.4105], ["As", "2i", 0.3995, 0.7323, 0.6044], ["O", "2i", 0.025, 0.0139, 0.1925], ["O", "2i", 0.0237, 0.8156, 0.4474], ["O", "2i", 0.0318, 0.4262, 0.8502], ["O", "2i", 0.0868, 0.2072, 0.019], ["O", "2i", 0.1324, 0.5069, 0.3535], ["O", "2i", 0.2553, 0.8939, 0.6461], ["O", "2i", 0.285, 0.5986, 0.5234], ["O", "2i", 0.3047, 0.9036, 0.0495], ["O", "2i", 0.319, 0.4993, 0.9573], ["O", "2i", 0.3343, 0.2017, 0.846], ["O", "2i", 0.3388, 0.21, 0.1601], ["O", "2i", 0.3619, 0.802, 0.3381], ["O", "2i", 0.4075, 0.1992, 0.4615], ["O", "2i", 0.422, 0.5827, 0.7006]], "relaxed_in": "r²SCAN", "starting_structure": "a calculated one from the Materials Project"}, "values": {"refractive_index_at_long_wavelengths": 1.73, "electronic_permittivity": 2.98, "refractive_index_at_589_nm": 1.75, "refractive_index_at_589_nm_by_polarisation": {"at 42° from a": 1.74, "at 47° from b": 1.74, "at 17° from c": 1.76}, "birefringence_at_long_wavelengths": 0.014, "birefringence_at_589_nm": 0.015, "abbe_number": 53, "onset_of_direct_absorption_at_1_per_μm_eV": 6.06, "onset_above_band_gap_eV": 0.47, "onset_of_direct_absorption_at_10_per_μm_eV": 6.71, "direct_absorption_at_589_nm_per_μm": 0, "efficiency_of_an_ideal_solar_cell_0.5_μm_thick_by_direct_absorption_percent": 0.0}, "ground_state": {"method": "r²SCAN", "program": "dft", "energy_above_hull_meV_per_atom": 0, "magnetic_order": "none"}, "notes_on_the_results": {"notes": ["Every transition is moved up by 1.19 eV, which makes the least direct gap 5.61 eV, as in HSE06. The band gap in HSE06 is 5.59 eV, and without phonons nothing is absorbed between the two.", "The transition across r²SCAN's least direct gap, at Γ, is weak: its Kane energy 2|p|²/m is 0.02 eV, as a mean over polarisations. The first transition at that point whose mean Kane energy is 1 eV or more lies 0.64 eV higher.", "Direct absorption that is under 1 per μm, but can still matter in a thick piece, begins at the least direct gap of 5.61 eV.", "Some polarisation reaches 1 per μm at 5.99 eV, and at 6.22 eV all of them do, a spread of 0.23 eV. The first polarisation lies at 33° from a and the last at 30° from c, 87° apart.", "Up to 13 eV, the mean ε₂, smoothed, has a peak of 3.8 at 11.2 eV.", "The onsets share the error of HSE06's gap. In our tests on crystals other than halides to which it gave 4 to 6 eV, HSE06 missed 14 measured band gaps by 0.4 eV on average, nearly always too narrow, and 28 edges of absorption by as much, either way."]}, "run_times": {"this_property": ["HSE06 single point with band energies (44 atoms, 8 k-points, bands at 5 k-points): 35 s on 32 vCPUs (AMD EPYC).", "r²SCAN single point with independent-particle optics, 2 runs (44 atoms, 32 k-points): 40 s (1 k-point for the optics, 121 empty bands) and 38 min (188 empty bands) on 16 vCPUs (AMD EPYC).", "Together these used 11 vCPU-hours."]}}